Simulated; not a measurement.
{"formula": "Ba2FeInO5", "space_group": "Imma", "property": "electric field gradients and quadrupole couplings", "method": {"name": "r²SCAN+U (U = 2.5 eV on Fe)", "program": "dft", "known_error": "In our tests on 74 crystals, none a known magnet or with a U, 83 quadrupole couplings lay typically 10% from the measured ones, but small ones can be far off, and in four salts with nearly degenerate d orbitals Fe's Mössbauer splittings were mostly 1.6 to 3 times too large."}, "notes": ["The gradients are for atoms at rest. Vzz is the tensor's principal value of largest size. A coupling is the size of eQVzz/h, for the isotope's tabulated quadrupole moment Q (Stone, IAEA, INDC(NDS)-0833, 2021). A site's number counts its element's sites in the structure's order.", "Spin–orbit coupling is left out, which can move the gradients at and beside In. In our tests it moved some heavy elements' by next to nothing, and Bi's in Bi₂Se₃ by over half.", "The gradients are those of the magnetic state, whose order, uneven filling of the orbitals or slight distortion can give a site a gradient or an asymmetry that the structure's symmetry forbids. Where it makes a site's atoms differ, the largest is given. An NQR line leaves out the hyperfine field of that order, which would split it.", "The remaining notes are on the crystal's structure and ground state.", "In our tests on oxides, the gap in r²SCAN with a U missed measured ones by 0.5 eV on average, and was about as often too wide as too narrow.", "r²SCAN+U can choose the wrong magnetic order, or give one to a crystal that really has none."], "values": {"sites": {"Ba": {"Vzz_1e21_V_per_m2": 10.2, "asymmetry": 0.73, "isotope": "137Ba", "quadrupole_coupling_size_MHz": 58.2, "highest_NQR_line_MHz": 31.6}, "Fe": {"Vzz_1e21_V_per_m2": -8.07, "asymmetry": 0.09}, "In": {"Vzz_1e21_V_per_m2": 11.2, "asymmetry": 0.2, "Vzz_axis": "along b (towards a neighbouring O)", "isotope": "115In", "quadrupole_coupling_size_MHz": 208, "highest_NQR_line_MHz": 34.6}, "O1": {"Vzz_1e21_V_per_m2": 5.08, "asymmetry": 0.55, "isotope": "17O", "quadrupole_coupling_size_MHz": 3.14, "highest_NQR_line_MHz": 0.896}, "O2": {"Vzz_1e21_V_per_m2": 7.84, "asymmetry": 0.0, "isotope": "17O", "quadrupole_coupling_size_MHz": 4.85, "highest_NQR_line_MHz": 1.46}, "O3": {"Vzz_1e21_V_per_m2": 5.0, "asymmetry": 0.16, "isotope": "17O", "quadrupole_coupling_size_MHz": 3.1, "highest_NQR_line_MHz": 0.924}}}, "structure": {"cell": {"a": 5.956, "b": 15.681, "c": 6.125}, "sites": [["Ba", "8h", 0, 0.1183, 0.5043], ["Fe", "4e", 0, 0.25, 0.0613], ["In", "4a", 0, 0, 0], ["O", "4c", 0.25, 0.25, 0.25], ["O", "8g", 0.25, 0.0124, 0.25], ["O", "8h", 0, 0.1436, 0.9293]], "relaxed_in": "r²SCAN+U (U = 2.5 eV on Fe)", "starting_structure": "a guess, made by putting other elements into another crystal's structure, and relaxing or resizing it with learned potentials"}, "ground_state": {"method": "r²SCAN+U", "program": "dft", "energy_above_hull_meV_per_atom": 0, "magnetic_order": "antiferromagnetic"}, "notes_on_the_results": {"notes": ["By Löwdin's projections, In's p orbital along the axis of Vzz holds 0.40 electrons, and the two across it 0.43 each on average. These counts move charge from anions to cations, so they compare only between sites with like neighbours, and to about 0.03 electron. In our tests an imbalance of under 0.2 electron followed the gradient poorly.", "The remaining notes are on the crystal's structure and ground state.", "The crystal's relaxation began in space group Ima2 with 18 atoms in the primitive cell, and ended within 0.03 Å of the higher symmetry of space group Imma."]}, "run_times": {"this_property": ["r²SCAN+U single point with electric field gradients (36 atoms, 72 k-points, spin-polarised): 77 s on 16 vCPUs (AMD EPYC).", "r²SCAN+U single point (36 atoms, 72 k-points, spin-polarised): 81 s on 16 vCPUs (AMD EPYC).", "Together these used 42 vCPU-minutes."]}}